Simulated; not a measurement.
{"formula": "FeF3·9H2O", "space_group": "R3", "property": "relaxed structure and formation energy", "method": {"name": "r²SCAN+U+rVV10 (U = 2.5 eV on Fe)", "program": "dft", "known_error": "On molecular and organic crystals with hydrogen in our tests, none with a Hubbard U, it put 14 formation energies 0.1 eV per atom below their measured enthalpies, and made volumes 5% too small, on average. Its competing phases and elements may have used any of our builds. Put on one zero, their energies agreed within 0.13 meV per atom in nine of ten, but about one magnetic run in fifty ended in another state."}, "notes": ["A learned potential took the relaxation's first steps, and DFT finished it. No distortion of lower symmetry was looked for, except any that an order of spins or orbitals brings, so the crystal may be unstable against one.", "The hull is built from a list of measured and predicted phases of these elements, in the same method. Most of those were relaxed by a learned potential and then loosely by DFT, which in a few left the potential's cell as it was.", "The energies of the metals with a U, and of O₂, F₂ and Cl₂, each have a shift that is fitted to measured formation enthalpies.", "In our tests on fluorides of Cr and Co, the method favoured the metal's higher valence by about 0.2 eV per metal atom, which bears on the energy above the hull.", "The formation energy leaves out zero-point energy, which matters with so much hydrogen.", "A label such as O1 counts that element's sites, in the structure's order.", "The formation energy is relative to Fe's fitted energy, O₂'s fitted energy, H₂ molecules and F₂'s fitted energy.", "Our list of phases has no other structure of this formula, so none was compared.", "In our tests on oxides, the gap in r²SCAN with a U missed measured ones by 0.5 eV on average, and was about as often too wide as too narrow.", "r²SCAN+U+rVV10 can choose the wrong magnetic order, or give one to a crystal that really has none."], "caution": "Some of these results are doubtful; see the notes after them.", "structure": {"cell": {"a": 10.729, "c": 8.208}, "sites": [["Fe", "3a", 0, 0, -0.0005], ["O", "9b", 0.0024, 0.1544, 0.1392], ["O", "9b", 0.1566, 0.1526, 0.8642], ["O", "9b", 0.1859, 0.4287, 0.1033], ["H", "9b", 0.0013, 0.1874, 0.4982], ["H", "9b", 0.042, 0.8513, 0.7563], ["H", "9b", 0.075, 0.4831, 0.7893], ["H", "9b", 0.1494, 0.7424, 0.5536], ["H", "9b", 0.1778, 0.7197, 0.1543], ["H", "9b", 0.1834, 0.0414, 0.2494], ["F", "9b", 0.0858, 0.5711, 0.2491]], "relaxed_in": "r²SCAN+U+rVV10 (U = 2.5 eV on Fe)", "before_relaxation": {"source": "a guess, made by putting other elements into another crystal's structure, and relaxing or resizing it with learned potentials", "space_group": "R3", "cell": {"a": 10.883, "c": 8.216}, "sites": [["Fe", "3a", 0, 0, 0], ["O", "9b", 0.0092, 0.1558, 0.1406], ["O", "9b", 0.1579, 0.1474, 0.8631], ["O", "9b", 0.1857, 0.4294, 0.1036], ["H", "9b", 0.001, 0.1868, 0.4987], ["H", "9b", 0.0369, 0.8502, 0.7568], ["H", "9b", 0.0745, 0.4864, 0.7893], ["H", "9b", 0.153, 0.7459, 0.5536], ["H", "9b", 0.1791, 0.7202, 0.1527], ["H", "9b", 0.1812, 0.0371, 0.2488], ["F", "9b", 0.0877, 0.5728, 0.2482]]}}, "values": {"formation_energy_eV_per_atom": -1.283, "energy_above_hull_meV_per_atom": 7, "band_gap_eV": 3.51, "gap_is_direct": false, "least_direct_gap_eV": 3.87, "density_g_per_cm3": 1.67, "volume_Å3_per_atom": 8.8, "magnetic_order": "ferromagnetic", "kind_of_order_is_decided_in_this_method": false, "net_moment_μB_per_formula_unit": 5.0, "dimensions_of_bonding": 0, "is_polar": true, "nearest_neighbours_Å": {"O–H": 0.99, "H–F": 1.53, "Fe–O": 2.0}, "neighbours": {"Fe": "6 O at 2.00 Å [FeO₆ octahedron]", "O1 and O2": "2 H at 1.00 Å (109 to 110° apart) and 1 Fe at 2.00 Å", "O3": "2 H at 0.99 Å (105° apart)", "H1, H2, H4 and H5": "1 O at 0.99 to 1.00 Å, facing 1 F at 1.53 to 1.60 Å (O–H···F 173 to 177°)", "H3 and H6": "1 O at 1.00 Å, facing 1 O at 1.61 to 1.64 Å (O–H···O 171 to 176°)", "F": "4 H at 1.53 to 1.60 Å"}, "lowest_mixture_of_other_formulas": [{"formula": "H2O", "space_group": "R-3", "share_of_atoms": 0.677, "formation_energy_eV_per_atom": -1.085, "structure_is_from": "the Materials Project"}, {"formula": "FeF3·2H2O", "space_group": "P2_1/c", "share_of_atoms": 0.323, "formation_energy_eV_per_atom": -1.723, "structure_is_by_analogy": true}], "energy_above_that_mixture_meV_per_atom": 7}, "notes_on_the_results": {"notes": ["Another state ties with parallel spins, which are shown by convention.", "The lowest orders that were compared lie within 1 meV per magnetic atom of each other, so in this method the crystal would order only below about 10 K, if at all, unless other pairs of spins couple more strongly.", "The strongest bonds, judged by their lengths, form separate FeO₆H₁₂ and H₂O groups and single F atoms, and the shortest contact between those is H–F at 1.53 Å. Between atoms other than H it is O–F at 2.52 Å.", "The relaxed crystal is itself among the listed phases, one built by analogy with a form of CrO₉H₁₈F₃.", "The magnetic order is undecided, since the lowest states are too close to rank with confidence.", "The gap depends on the order: in r²SCAN+U+rVV10 and on the same k-points, another state, with opposed spins and no net moment, has a gap that is 0.09 eV wider.", "Occupations of the d shells' natural orbitals, out of 1 for each spin, with U = 2.5 eV on Fe: Fe, majority 1.00 × 3, 0.99 × 2 and minority 0.22 × 2, 0.08 × 2, 0.07.", "The band gap runs from the top of the valence bands at the zone-boundary point k = (0.5, 0, 0.5) in the majority spin to the bottom of the conduction bands at the zone-boundary point k = (0.5, 0, 0.5) in the other. The least direct gap within one spin lies at the zone-boundary point k = (0.5, 0.5, 0). Here k is in the reciprocal axes of the conventional cell."]}, "run_times": {"relaxation_and_ground_state": ["The learned potential PET-OMat, first guess at the structure, which DFT may not use (31 atoms): 16 s on 4 vCPUs (AMD EPYC).", "r²SCAN+U+rVV10 single point, 6 runs (spin-polarised): from 10 s (31 atoms, 54 k-points) to 26 s (62 atoms, 32 k-points, light settings) on 16 vCPUs (Intel Xeon), summing to 94 s.", "r²SCAN+U+rVV10 relaxation, 3 runs (spin-polarised): from 17 s (31 atoms, 162 k-points, 2 steps) to 51 s (31 atoms, 54 k-points, 10 steps) on 16 vCPUs (Intel Xeon), summing to 1.7 min.", "r²SCAN+U+rVV10 single point (31 atoms, 54 k-points, spin-polarised): 45 s on 16 vCPUs (Intel Xeon).", "r²SCAN+U+rVV10 single point (31 atoms, 54 k-points, light settings): 38 s on 4 vCPUs (Intel Xeon).", "r²SCAN+U+rVV10 single point with band energies, 2 runs (31 atoms, 162 k-points, spin-polarised): 30 s (bands at 41 k-points) and 34 s (bands at 25 k-points) on 16 vCPUs (Intel Xeon).", "Together these used 85 vCPU-minutes."]}}